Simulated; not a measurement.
{"formula": "AgAsS2", "space_group": "Cc", "property": "Bader charges", "method": {"name": "r²SCAN, with Bader's analysis of the density", "program": "our DFT code", "known_error": "In our tests on over 100 crystals, our DFT code's and VASP's mean charges of an element differed by 0.01 e in the median, and by about 0.3 e at most, in perchlorates, where our DFT code's match a calculation with all the electrons."}, "notes": ["Sites are numbered by element in the order of the structure's list, and are given only where an element's atoms differ by 0.05 e or more.", "A Bader charge is not an oxidation state: in a salt it's usually smaller, and in an alloy it also counts how the atoms share the space.", "Our own script averages the atoms' charges, and gives any maximum of the density on a bond between two like atoms of a non-metal or metalloid to those atoms.", "The remaining notes are on the crystal's structure and ground state.", "r²SCAN puts Cu's and Ag's filled d levels too high, so such a compound's gap is typically 0.6 to 1.1 eV too narrow, and can close."], "caution": "The crystal's structure or ground state is in some doubt; see the notes after the results.", "structure": {"cell": {"a": 7.838, "b": 7.603, "c": 6.337, "beta": 115.27}, "sites": [["Ag", "4a", 0, 0.1223, 0], ["As", "4a", 0.0036, 0.3744, 0.5132], ["S", "4a", 0.3304, 0.3427, 0.0483], ["S", "4a", 0.3437, 0.0998, 0.6035]], "relaxed_in": "r²SCAN", "starting_structure": "a calculated one from the Alexandria database"}, "values": {"mean_charges_e": {"Ag": 0.47, "As": 0.88, "S": -0.67}, "charges_of_unlike_sites_e": {"S1": -0.72, "S2": -0.63}, "mean_basin_volumes_Å3": {"Ag": 20.6, "As": 18.3, "S": 23.3}}, "ground_state": {"method": "r²SCAN", "program": "our DFT code", "energy_above_hull_meV_per_atom": 27, "magnetic_order": "none"}, "notes_on_the_results": {"notes": ["The remaining notes are on the crystal's structure and ground state.", "The crystal's relaxation began in space group P1 with 8 atoms in the primitive cell, and ended within 0.03 Å of the higher symmetry of space group Cc.", "The crystal lies 27 meV per atom above another structure of this formula, a measured one (COD 9008166) in space group R-3."]}, "run_times": {"this_property": ["Our DFT code, r²SCAN single point with Bader charges (8 atoms, 245 k-points): 10 s on 16 vCPUs (AMD EPYC)."]}}